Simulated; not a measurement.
{"title": "Ti dissolved in Mo₃Si", "series": ["Guests in Mo₃Si, between the sites", "Guests in Mo₃Si, on the Mo site", "Guests in Mo₃Si, on the Si site", "Ti in silicides, between the sites", "Ti in silicides, on a metal's site", "Ti in silicides, on a non-metal's site"], "method": "Plane-wave PAW DFT in our DFT code, in a neutral periodic cell of the ideal crystal, of fixed size, at 0 K, with no zero-point energy or spin–orbit coupling. The learned potential PET-MAD-S 1.6 proposed starting structures, and gives none of the values. r²SCAN relaxed them with quicker settings: a 2×2×2 k-mesh, a smearing of 0.2 eV, coarser grids, larger cores for a host's late metals, and plane waves that fade out around 390 eV. r²SCAN's energies are single points at those structures, on a 5×5×5 mesh (interpolated from a coarser one) with that cutoff at 450 eV and a search for lower electronic and magnetic states, and are extrapolated from a smearing of 0.1 eV to none. PBEsol, RPBE and optB86b-vdW gave single points on the coarse mesh, with spin only where r²SCAN has moments and with those structures stretched to each one's own lattice, and take r²SCAN's correction for the mesh.", "definitions": "A solution energy is that of putting one guest atom in the crystal, and is positive where that costs energy. The guest comes from hexagonal close-packed Ti. A removed host atom goes to a reservoir at either of two limits. Each is where the host meets that pure element (body-centred cubic Mo; diamond-cubic Si) or, if that comes first, where the other element's vacancies cost nothing. Each method has its own limits, which are named as in r²SCAN. These are outer bounds, which ignore antisites, the host's other compounds and any that the guest would form. A relaxation volume is by how much the defect would swell a free crystal, from the cell's pressure. The strain energy is roughly what that swelling would take off the solution energy, and hasn't been taken off. A route's highest saddle includes the making of any vacancy, and so is its activation energy in equilibrium, along its easiest direction. Routes and sites that aren't listed aren't compared, and may be lower.", "known_errors": "These solution energies haven't been checked against measurements. Interstitials' barriers in compounds haven't been checked against measurements. In compounds, activation energies were on average 51% off the measured ones, and 9 of 10 were too high. That misses our mark for the values. In tests, a final mesh 1.6 times as dense moved 9 solution energies by 0.03 eV on average (0.9% of their size, and 0.06 eV at most). Cells of twice the size moved 15 solution energies by 0.05 eV on average (1.4% of their size, and 0.19 eV at most). VASP in our DFT code's place moved 9 solution energies by 0.01 eV on average (0.3% of their size, and 0.03 eV at most).", "host": {"name": "Mo₃Si", "structure": "Cr₃Si type (A15)", "space_group": "Pm-3n (223)", "r²SCAN lattice constants, Å": [4.884, 4.884, 4.884], "r²SCAN bulk modulus, GPa": 264, "supercell": "128 sites, at least 13.81 Å from their images", "formation energy, eV per atom": {"r²SCAN": -0.33, "PBEsol": -0.37, "RPBE": -0.31, "optB86b-vdW": -0.31}, "r²SCAN mean Bader charges, e": {"Mo": 0.21, "Si": -0.62}, "r²SCAN chemical potentials, in eV from the pure elements'": {"Mo-rich": {"Mo": 0.0, "Si": -1.32}, "Si-rich": {"Mo": -0.44, "Si": 0.0}}}, "sites": {"on the Mo site": {"solution energy, eV": {"against pure Mo": {"r²SCAN": -0.94, "PBEsol": -0.91, "RPBE": -0.81, "optB86b-vdW": -0.93}, "Mo-rich": {"r²SCAN": -0.94, "PBEsol": -0.91, "RPBE": -0.81, "optB86b-vdW": -0.93}, "Si-rich": {"r²SCAN": -1.38, "PBEsol": -1.4, "RPBE": -1.22, "optB86b-vdW": -1.33}}, "agreement": "r²SCAN, PBEsol, RPBE and optB86b-vdW put its value against pure Mo from -0.94 to -0.81 eV, a spread of 14% of r²SCAN's value.", "in r²SCAN": {"guest's nearest atoms' distances, Å": {"Mo": [2.42, 2.43, 2.99, 2.99, 2.99, 2.99, 2.99, 2.99, 2.99, 2.99], "Si": [2.71, 2.72, 2.72, 2.72]}, "guest's Bader charge, e": 1.21, "guest's Bader volume, Å³": 9.4, "guest's moment, μB": 0.0, "relaxation volume, Å³": -0.1, "those distances in the perfect crystal, Å": {"Mo": [2.44, 2.44, 2.99, 2.99, 2.99, 2.99, 2.99, 2.99, 2.99, 2.99], "Si": [2.73, 2.73, 2.73, 2.73]}, "guest's distance from the site, Å": 0.0, "largest move of a host atom, Å": 0.02, "strain energy of the fixed cell, eV": 0.0, "atoms around the guest (x y z from it, Å)": "Mo 2.42 0.00 0.00; Mo -2.43 0.00 0.00; Si 1.21 2.43 0.00; Si 1.21 -2.43 0.00; Si -1.22 0.00 2.43; Si -1.22 0.00 -2.43; Mo 1.22 1.22 -2.44; Mo -1.22 2.44 1.22; Mo -1.22 -2.44 1.22; Mo -1.22 -2.44 -1.22; Mo -1.22 2.44 -1.22; Mo 1.22 -1.22 2.44; Mo 1.22 -1.22 -2.44; Mo 1.22 1.22 2.44"}}, "on the Si site": {"solution energy, eV": {"against pure Si": {"r²SCAN": 1.25, "PBEsol": 1.42, "RPBE": 1.18, "optB86b-vdW": 1.14}, "Mo-rich": {"r²SCAN": -0.07, "PBEsol": -0.06, "RPBE": -0.04, "optB86b-vdW": -0.08}, "Si-rich": {"r²SCAN": 1.25, "PBEsol": 1.42, "RPBE": 1.18, "optB86b-vdW": 1.14}}, "agreement": "r²SCAN, PBEsol, RPBE and optB86b-vdW put its value against pure Si from 1.14 to 1.42 eV, a spread of 22% of r²SCAN's value.", "in r²SCAN": {"guest's nearest atoms' distances, Å": {"Mo": [2.77, 2.77, 2.77, 2.77, 2.77, 2.77, 2.77, 2.77, 2.77, 2.77, 2.77, 2.77]}, "guest's Bader charge, e": 1.22, "guest's Bader volume, Å³": 9.5, "guest's moment, μB": 0.0, "relaxation volume, Å³": 5.2, "those distances in the perfect crystal, Å": {"Mo": [2.73, 2.73, 2.73, 2.73, 2.73, 2.73, 2.73, 2.73, 2.73, 2.73, 2.73, 2.73]}, "guest's distance from the site, Å": 0.0, "largest move of a host atom, Å": 0.04, "strain energy of the fixed cell, eV": 0.01, "atoms around the guest (x y z from it, Å)": "Mo -1.22 0.00 2.48; Mo 1.22 0.00 2.48; Mo -1.22 0.00 -2.48; Mo 1.23 0.00 -2.48; Mo -2.48 -1.22 0.00; Mo 0.00 -2.48 1.22; Mo -2.48 1.22 0.00; Mo 2.48 1.22 0.00; Mo 0.00 2.48 1.22; Mo 0.00 -2.48 -1.22; Mo 0.00 2.48 -1.22; Mo 2.48 -1.22 0.00"}}, "added, as an interstitial": {"solution energy, eV": {"r²SCAN": 6.65, "PBEsol": 6.57, "RPBE": 6.06, "optB86b-vdW": 6.19}, "agreement": "r²SCAN, PBEsol, RPBE and optB86b-vdW put it from 6.06 to 6.65 eV, a spread of 9% of r²SCAN's value.", "in r²SCAN": {"form": "The guest is on a site of Mo, 0.07 Å from its centre. Empty or shared site: Mo (2.9 Å from the guest). An atom of Mo (2.8 Å from the guest) stands on a site of Si. An atom of Si (2.8 Å from the guest) lies off the sites, 2.29 Å from an atom of Mo. An atom of Mo (3.6 Å from the guest) lies off the sites, 2.29 Å from an atom of Si.", "guest's nearest atoms' distances, Å": {"Mo": [2.46, 2.5, 2.76, 2.96, 3.0, 3.02, 3.03, 3.05, 3.06, 3.07], "Si": [2.69, 2.72, 2.77, 2.84]}, "guest's Bader charge, e": 1.25, "guest's Bader volume, Å³": 9.6, "guest's moment, μB": 0.0, "relaxation volume, Å³": 26.3, "atoms around the guest (x y z from it, Å)": "Mo -0.09 -0.01 2.46; Mo -0.18 0.11 -2.50; Si 2.26 0.14 1.44; Si -0.05 2.44 -1.20; Mo -0.16 -2.48 -1.19; Si -2.49 0.01 1.22; Si 1.76 -1.19 -1.88; Mo 2.42 1.17 -1.24; Mo 1.16 2.47 1.24; Mo -1.29 2.44 1.23; Mo -1.30 -2.42 1.28; Mo -2.51 1.25 -1.21; Mo 1.14 -2.48 1.37; Mo -2.56 -1.18 -1.22", "strain energy of the fixed cell, eV": 0.31}}}, "compared": {"Mo-rich": {"lowest of these sites": {"r²SCAN": "Mo site", "PBEsol": "Mo site", "RPBE": "Mo site", "optB86b-vdW": "Mo site"}, "each route's highest saddle over the guest on its lowest site, eV": {"as an interstitial": {"r²SCAN": 8.58, "PBEsol": 8.38, "RPBE": 8.03, "optB86b-vdW": 8.1}, "by Mo vacancies": {"r²SCAN": 5.51, "PBEsol": 5.55, "RPBE": 5.01, "optB86b-vdW": 5.22}}, "lowest of these routes": {"r²SCAN": "by Mo vacancies", "PBEsol": "by Mo vacancies", "RPBE": "by Mo vacancies", "optB86b-vdW": "by Mo vacancies"}}, "Si-rich": {"lowest of these sites": {"r²SCAN": "Mo site", "PBEsol": "Mo site", "RPBE": "Mo site", "optB86b-vdW": "Mo site"}, "each route's highest saddle over the guest on its lowest site, eV": {"as an interstitial": {"r²SCAN": 9.02, "PBEsol": 8.87, "RPBE": 8.44, "optB86b-vdW": 8.51}, "by Mo vacancies": {"r²SCAN": 5.07, "PBEsol": 5.05, "RPBE": 4.6, "optB86b-vdW": 4.82}}, "lowest of these routes": {"r²SCAN": "by Mo vacancies", "PBEsol": "by Mo vacancies", "RPBE": "by Mo vacancies", "optB86b-vdW": "by Mo vacancies"}}}, "run_times": ["r²SCAN relaxation of the perfect supercell, in our DFT code (128 atoms): 153 s on 16 vCPUs (Intel Xeon).", "r²SCAN single points at the full cutoff, on the fine mesh with a search for lower electronic states, and on the coarse mesh, in our DFT code, 8 runs (128 to 129 atoms): 43 to 51 s each on one H100.", "single points in PBEsol, RPBE, optB86b-vdW, in our DFT code, 4 runs (128 to 129 atoms): 12 to 36 s each on one H100.", "relaxations of a reference crystal or molecule in each functional, in our DFT code, 8 runs (1 to 8 atoms): 5 to 21 s each on 8 vCPUs (AMD EPYC).", "a search for single sites' forms with the learned potential PET-MAD-S 1.6, which only proposes structures, 2 runs (128 atoms): 64 to 65 s each on 4 vCPUs (Intel Xeon).", "r²SCAN relaxations of one site, in our DFT code, 2 runs (128 atoms): 194 to 212 s each on 8 vCPUs (AMD EPYC).", "a search for forms and paths with the learned potential PET-MAD-S 1.6, which only proposes structures, 2 runs (129 atoms): 1,599 to 2,571 s each on 8 vCPUs (AMD EPYC, Intel Xeon).", "a stretch of the search for the lowest path, which is many r²SCAN relaxations and elastic bands, in our DFT code (129 atoms): 1,267 s on one H100."]}